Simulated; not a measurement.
{"formula": "Rb3GdSb2O6", "space_group": "P-3m1", "property": "relaxed structure and formation energy", "method": {"name": "r²SCAN", "program": "dft", "known_error": "On oxides and halides in our tests, it missed measured formation enthalpies by 0.07 eV per atom and volumes by 1% on average. Its competing phases and elements may have used any of our builds. Put on one zero, their energies agreed within 0.13 meV per atom in nine of ten, but about one magnetic run in fifty ended in another state."}, "notes": ["A learned potential took the relaxation's first steps, and DFT finished it. No distortion of lower symmetry was looked for, except any that an order of spins or orbitals brings, so the crystal may be unstable against one.", "The values with spin–orbit coupling rest on a further run, with no atom moved and the spins started along c. All the others leave it out.", "The hull is built from a list of measured and predicted phases of these elements, in the same method. Most of those were relaxed by a learned potential and then loosely by DFT, which in a few left the potential's cell as it was.", "A label such as Rb1 counts that element's sites, in the structure's order.", "Our list of phases has no other structure of this formula, so none was compared.", "The gap in r²SCAN is typically 20 to 30% too narrow, by our tests.", "r²SCAN can choose the wrong magnetic order, or give one to a crystal that really has none."], "caution": "Some of these results are doubtful; see the notes after them.", "structure": {"cell": {"a": 6.168, "c": 7.47}, "sites": [["Rb", "1a", 0, 0, 0], ["Rb", "2d", "1/3", "2/3", 0.3442], ["Gd", "1b", 0, 0, 0.5], ["Sb", "2d", "1/3", "2/3", 0.8067], ["O", "6i", 0.1741, 0.8259, 0.6828]], "relaxed_in": "r²SCAN", "before_relaxation": {"source": "a guess, made by putting other elements into another crystal's structure, and relaxing or resizing it with learned potentials", "space_group": "P-3m1", "cell": {"a": 6.164, "c": 7.501}, "sites": [["Rb", "1a", 0, 0, 0], ["Rb", "2d", "1/3", "2/3", 0.3416], ["Gd", "1b", 0, 0, 0.5], ["Sb", "2d", "1/3", "2/3", 0.8062], ["O", "6i", 0.174, 0.826, 0.6823]]}}, "values": {"formation_energy_eV_per_atom": -2.131, "energy_above_hull_meV_per_atom": 0, "cohesive_energy_eV_per_atom": 4.5, "band_gap_eV": 3.09, "gap_is_direct": false, "least_direct_gap_eV": 3.39, "density_g_per_cm3": 5.08, "volume_Å3_per_atom": 20.51, "magnetic_order": "ferromagnetic", "kind_of_order_is_decided_in_this_method": false, "net_moment_μB_per_formula_unit": 7.0, "formation_energy_with_spin_orbit_eV_per_atom": -2.127, "band_gap_with_spin_orbit_eV": 3.08, "dimensions_of_bonding": 3, "is_polar": false, "nearest_neighbours_Å": {"Sb–O": 1.94, "Gd–O": 2.31, "Rb–O": 3.01}, "neighbours": {"Rb1": "6 O at 3.01 Å", "Rb2": "9 O (3 at 3.05 and 6 at 3.09 Å)", "Gd": "6 O at 2.31 Å [GdO₆ octahedron]", "Sb": "3 O at 1.94 Å [SbO₃ trigonal pyramid]", "O": "1 Sb at 1.94 Å, 1 Gd at 2.31 Å and 4 Rb (1 at 3.01, 1 at 3.05 and 2 at 3.09 Å)"}, "shortest_distances_of_other_pairs_Å": {"Rb–Sb": 3.46, "Rb–Gd": 3.74}, "lowest_mixture_of_other_formulas": [{"formula": "Rb4Sb2O5", "space_group": "Pnma", "share_of_atoms": 0.655, "formation_energy_eV_per_atom": -1.651, "structure_is_from": "the Materials Project"}, {"formula": "Gd3SbO7", "space_group": "Cmcm", "share_of_atoms": 0.306, "formation_energy_eV_per_atom": -3.157, "structure_is_from": "the Materials Project"}, {"formula": "RbSb2", "space_group": "C2/m", "share_of_atoms": 0.024, "formation_energy_eV_per_atom": -0.421, "structure_is_from": "the Materials Project"}, {"formula": "RbSbO2", "space_group": "C2/c", "share_of_atoms": 0.016, "formation_energy_eV_per_atom": -1.634, "structure_is_from": "the Materials Project"}], "energy_above_that_mixture_meV_per_atom": -50}, "notes_on_the_results": {"notes": ["Another state ties with parallel spins, which are shown by convention.", "The lowest orders that were compared lie within 1 meV per magnetic atom of each other, so in this method the crystal would order only below about 10 K, if at all, unless other pairs of spins couple more strongly.", "Through its 6 O, Gd shares corners with 6 Sb. Through its 3 O, Sb shares corners with 3 Gd. That count leaves out Rb.", "The formation energy is relative to bcc Rb, ferromagnetic hcp Gd, rhombohedral Sb and O₂ molecules.", "The relaxed crystal is itself among the listed phases, one built by analogy with a form of Rb₃YSb₂O₆.", "The magnetic order is undecided, since the lowest states are too close to rank with confidence.", "The gap depends on the order: in r²SCAN and on the same k-points, another state, with opposed spins and no net moment, has a gap that is 0.10 eV wider.", "The band gap is indirect, from Γ to K. Both edges of the gap belong to the majority spin. The least direct gap within one spin lies at Γ."]}, "run_times": {"relaxation_and_ground_state": ["The learned potential PET-OMat, first guess at the structure, which DFT may not use (12 atoms): 11 s on 4 vCPUs (AMD EPYC).", "r²SCAN single point, 6 runs (spin-polarised): from 9 s (12 atoms, 36 k-points) to 29 s (12 atoms, 144 k-points) on 4 vCPUs (Intel Xeon), summing to 1.8 min.", "r²SCAN single point, 2 runs (24 atoms, spin-polarised): 9 s (24 k-points, light settings) and 15 s (72 k-points) on 16 vCPUs (AMD EPYC).", "r²SCAN relaxation (12 atoms, 36 k-points, spin-polarised, 5 steps): 17 s on 4 vCPUs (Intel Xeon).", "r²SCAN single point with band energies (12 atoms, 144 k-points, bands at 39 k-points, spin-polarised): 9 s on 16 vCPUs (AMD EPYC).", "r²SCAN single point with band energies, 2 runs (12 atoms, spin-polarised): 14 s (36 k-points, bands at 13 k-points) and 38 s (144 k-points, bands at 7 k-points) on 4 vCPUs (Intel Xeon).", "r²SCAN+SOC single point with band energies (12 atoms, 36 k-points, bands at 13 k-points): 12 s on 16 vCPUs (AMD EPYC).", "Together these used 25 vCPU-minutes."]}}